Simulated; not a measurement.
{"formula": "Fe3C", "space_group": "Pnma", "property": "the elastic constants, and the bulk, shear and Young's moduli, in a hybrid", "method": {"name": "small strains in a hybrid, starting from the crystal as relaxed in r²SCAN0", "program": "dft", "run_in": "r²SCAN0", "in_general": "The crystal is strained slightly along each independent direction, in the hybrid that relaxed it and its own magnetic order. Each cell's atoms are relaxed on a coarse k-mesh, and r²SCAN's change of stress on a fine one corrects for that, except in a magnetic or correlated insulator, or where a strain nearly closes r²SCAN's gap. The moduli are Hill's means at 0 K. The DFT code relaxes the crystal and each strained cell's atoms, and gives the stresses. Our own scripts combine them and fit the constants."}, "caution": "Some of these results are doubtful; see the notes after them.", "values": {"bulk_modulus_in_GPa": null, "shear_modulus_in_GPa": null, "Young's_modulus_in_GPa": null}, "structure": {"cell": {"a": 5.252, "b": 6.599, "c": 4.862}, "sites": [["Fe", "4c", 0.0303, 0.25, 0.1685], ["Fe", "8d", 0.1931, 0.0573, 0.6368], ["C", "4c", 0.365, 0.25, 0.9406]], "relaxed_in": "r²SCAN0", "starting_structure": "a measured one from the Crystallography Open Database"}, "notes_on_the_results": {"notes": ["There are no reliable elastic constants in r²SCAN0. A strained cell lies 3.6 meV per atom lower than it would if its stress were linear in the strain, so the stresses give no reliable elastic constants. That can happen where a strain lets an open shell's orbitals or spins settle into another state, or where the crystal is near an instability.", "A linear fit to the stresses all the same gives, in GPa, C₁₁ = 122, C₁₂ = 52.6, C₁₃ = 111, C₂₂ = 296, C₂₃ = −21.3, C₃₃ = 141, C₄₄ = 57.8, C₅₅ = 44.5, C₆₆ = 94.8 (atoms relaxed under strains of about 2%, x along a and y in the plane of a and b). Hill's mean of those gives a bulk modulus of 89.2 GPa and a shear modulus of 43.7 GPa. These numbers may be far off, and don't count as results."]}, "run_times": {"this_calculation": ["r²SCAN relaxation in a fixed cell for the elastic constants, 7 runs (16 atoms, 1,188 k-points, spin-polarised): from 12 min (7 steps) to 22 min (6 steps) on 16 vCPUs, summing to 1.9 h.", "r²SCAN0 relaxation in a fixed cell for the elastic constants, 7 runs (16 atoms, 24 k-points, spin-polarised): from 8.3 min (5 steps) to 38 min (12 steps) on 16 vCPUs (Intel Xeon), summing to 2.9 h.", "r²SCAN single point for the elastic constants, 13 runs (16 atoms, spin-polarised): from 28 s (24 k-points) to 60 s (36 k-points) on 4 vCPUs (Intel Xeon), summing to 10 min.", "r²SCAN single point for the elastic constants, 7 runs (16 atoms, 1,188 k-points, spin-polarised): 97 s to 7.5 min each on 16 vCPUs, summing to 33 min.", "r²SCAN0 single point for the elastic constants, 6 runs (16 atoms, 36 k-points, spin-polarised): 3.1 to 14 min each on 16 vCPUs, summing to 40 min.", "Together these used 98 vCPU-hours."]}}